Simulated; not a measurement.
{"formula": "BiMnO3", "space_group": "C2/c", "property": "the optical frequencies, with the atoms that move in each", "method": {"name": "lattice dynamics at Γ, starting from the crystal as relaxed in MS2", "program": "VASP 6.6.1", "run_in": "MS2", "as_run": ["VASP calculated the vibrations at Γ from displacements in MS2, for the relaxed crystal, in its magnetic order."], "in_general": "The harmonic frequencies at the zone centre of the primitive cell are calculated in the ground state's own method and magnetic order, for a metal or an insulator. They leave out the longitudinal shift, anharmonicity and the rest of the zone, so they can't show that a crystal is stable. Against 15 or more crystals' measurements, r²SCAN's and HSE06's highest frequency was typically 2 or 3% off, more if soft. Our DFT code gives the force constants, or VASP the forces on displaced atoms, from which our own scripts take them. The scripts impose the crystal's symmetry and the acoustic sum rule, and find the modes."}, "notes": ["VASP calculated the vibrations at Γ from displacements in MS2, for the relaxed crystal, in its magnetic order."], "structure": {"cell": {"a": 9.538, "b": 5.593, "c": 9.843, "beta": 110.89}, "sites": [["Bi", "8f", 0.1359, 0.2214, 0.6242], ["Mn", "4c", 0.25, 0.25, 0], ["Mn", "4e", 0, 0.2114, 0.25], ["O", "8f", 0.0983, 0.1749, 0.081], ["O", "8f", 0.145, 0.4317, 0.3698], ["O", "8f", 0.1469, 0.0459, 0.8362]], "relaxed_in": "MS2", "starting_structure": "a calculated one from the Materials Project"}, "values": {"lowest_optical_vibration_at_Γ_in_cm⁻¹": 45, "highest_vibration_at_Γ_without_the_longitudinal_shift_in_cm⁻¹": 598}, "notes_on_the_results": {"notes": ["Optical vibrations at Γ in cm⁻¹, each with the element that has the largest share of its kinetic energy: 45 (79% Bi), 70 (75% Bi), 70 (94% Bi), 74 (85% Bi), 82 (72% Bi), 82 (90% Bi), 85 (55% O), 93 (87% Bi), 95 (96% Bi), 101 (56% O), 105 (97% Bi), 126 (70% O), 134 (39% Mn), 182 (56% O), 187 (66% Mn), 196 (60% O), 207 (52% O), 215 (56% Mn), 216 (53% O), 224 (63% Mn), 231 (47% Mn), 233 (55% Mn), 238 (84% O), 270 (54% Mn), 274 (87% O), 274 (57% O), 275 (65% O), 307 (67% O), 310 (53% O), 317 (72% O), 325 (87% O), 339 (87% O), 341 (61% O), 342 (91% O), 343 (99% O), 348 (69% O), 364 (83% O), 365 (55% O), 369 (87% O), 396 (83% O), 397 (94% O), 418 (100% O), 431 (100% O), 438 (93% O), 451 (89% O), 456 (99% O), 461 (78% O), 471 (78% O), 474 (73% O), 499 (97% O), 510 (85% O), 519 (90% O), 550 (91% O), 553 (87% O), 582 (100% O), 597 (89% O), 598 (89% O). In a polar crystal these are the transverse frequencies.", "Each element's frequency in cm⁻¹, if one of its atoms moved in every primitive cell, all in step, with the other atoms held, as a root mean square over sites and directions: Bi 112, Mn 296 and O 388. The root mean square of all the frequencies at Γ, with the three acoustic ones as zero, is 332 cm⁻¹."]}, "run_times": {"this_calculation": ["VASP, MS2 forces in one displaced cell for Γ phonons, 34 runs (20 atoms, 160 k-points, spin-polarised): 34 min to 1.8 h each on 16 vCPUs, summing to 30 h."]}}